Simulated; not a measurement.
{"formula": "K4SiO4", "space_group": "P2_1/c", "property": "band gap under pressure", "method": {"name": "r²SCAN, from cells of slightly less and more volume with the shape and atoms relaxed, at 0 K", "program": "dft", "known_error": "In our tests of r²SCAN on nine mostly stiff crystals without moments, the gap's dE/d ln V was on average 1.0 eV from the measured one and its dE/dP 7 meV per GPa, though a soft crystal's error per GPa can be many times that."}, "notes": ["The remaining notes are on the crystal's structure and ground state.", "The gap in r²SCAN is typically 20 to 30% too narrow, by our tests."], "values": {"gap_slope_with_pressure_meV_per_GPa": 134, "gap_slope_with_log_volume_eV": -5.13, "least_direct_gap_slope_with_log_volume_eV": -5.42, "hydrostatic_bulk_modulus_GPa": 38.2}, "structure": {"cell": {"a": 10.34, "b": 6.404, "c": 10.288, "beta": 112.56}, "sites": [["K", "4e", 0.065, 0.0894, 0.2008], ["K", "4e", 0.1582, 0.6112, 0.0801], ["K", "4e", 0.3699, 0.6701, 0.8894], ["K", "4e", 0.4251, 0.1885, 0.7947], ["Si", "4e", 0.2406, 0.131, 0.9885], ["O", "4e", 0.0887, 0.2325, 0.9709], ["O", "4e", 0.219, 0.4995, 0.3434], ["O", "4e", 0.3028, 0.5244, 0.6281], ["O", "4e", 0.3538, 0.1755, 0.5104]], "relaxed_in": "r²SCAN", "starting_structure": "a measured one from the Crystallography Open Database"}, "ground_state": {"method": "r²SCAN", "program": "dft", "energy_above_hull_meV_per_atom": 0, "band_gap_eV": 3.67, "magnetic_order": "none"}, "notes_on_the_results": {"notes": ["With 2% less and more volume (steps of 0.02 in ln V), and the shape and atoms relaxed, the pressure changes by +0.77 and −0.76 GPa, which is a bulk modulus of 38.2 GPa. Each 1% of volume changes a by 0.19%, b by 0.38% and c by 0.38%, and the angles too.", "The r²SCAN gap changes by +104 meV when squeezed and by −101 meV when stretched, so dE/d ln V is −5.13 eV and dE/dP is 134.1 meV per GPa.", "The least direct gap changes by +112 meV when squeezed and by −105 meV when stretched, so its dE/d ln V is −5.42 eV and its dE/dP is 141.6 meV per GPa."]}, "run_times": {"this_property": ["r²SCAN relaxation in a fixed cell, 9 runs (36 atoms, 72 k-points): from 24 s (1 step) to 41 s (5 steps) on 16 vCPUs (AMD EPYC), summing to 5.5 min.", "r²SCAN single point with band energies, 3 runs (36 atoms, 18 k-points, bands at 27 k-points): 13 to 16 s each on 16 vCPUs (AMD EPYC), summing to 44 s.", "Together these used 1.7 vCPU-hours."]}}